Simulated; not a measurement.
{"formula": "ZrNiRh2", "space_group": "P4/mmm", "property": "optical response and colour of a metal", "method": {"name": "r²SCAN", "program": "dft", "known_error": "In our tests on 21 metals, its reflectance near 633 nm missed the measured one by 4 percentage points in the median, but by 19 to 28 in copper, TiN and AuAl₂, and in an earlier test by 38 in VN."}, "notes": ["The spectrum is that of independent particles, without local fields or spin–orbit coupling. The free electrons' damping isn't calculated, but taken as 0.1 eV. The transitions between bands are smeared by 0.1 eV, and their lifetimes, which would smooth peaks and dips, are left out.", "A reflectance is a flat surface's at normal incidence, and the colour is that of its mirror reflection in daylight. They and ε are means over polarisations. The film is free-standing and has that mean ε, and the sunlight is AM1.5G. The sphere is far smaller than the wavelength, and a value for a range is a mean over photon energy. The dip is the lowest clear local minimum from 390 to 750 nm, and its place is only rough.", "These are the figures of the magnetic order that is given, and can change much with that order. The plasma energy and colour can be far off if the moments are false.", "The lowest plasmon is taken as the first energy at which ε₁ rises through zero with an ε₂ under 2, or under 5 if that zero is sharp. The strongest peak of energy loss can lie far higher. Over 8 eV ε₁ often grazes zero, so the plasmon can be many eV wide, and another zero could have counted. Its energy hasn't been tested against measurement.", "The remaining notes are on the crystal's structure and ground state.", "r²SCAN can give a metal moments that are too large, or that the real one lacks, and can choose the wrong order."], "values": {"unscreened_plasma_energy_of_free_electrons_eV": 5.03, "least_unscreened_plasma_energy_over_polarisations_eV": 4.79, "polarisation_of_plasmon_and_onset": "none, as they are those of the mean ε", "lowest_plasmon_eV": 9.91, "interband_onset_eV": null, "reflectance_percent": {"450 nm": 60, "550 nm": 56, "633 nm": 49, "650 nm": 48}, "permittivity_at_633_nm": {"ε1": 16, "ε2": 19}, "dip_in_reflectance": {"wavelength_nm": 690, "reflectance_percent": 46}, "interband_ε2": {"0.5 eV": 22, "0.75 eV": 35, "1 eV": 37, "1.25 eV": 35, "1.5 eV": 22, "2 eV": 20, "3 eV": 26, "5 eV": 9.5}, "colour_CIELAB": {"L*": 79, "a*": -4, "b*": -5, "C*": 7}, "sunlight_absorbed_by_an_opaque_piece_percent": 42, "daylight_through_a_10_nm_film_percent": 15, "width_of_hyperbolic_range_eV": 0.0, "absorption_of_a_small_sphere_in_water_um2_per_um3": {"400 to 700 nm": 8.0, "700 to 1350 nm": 4.9}, "mean_interband_ε2_from_800_to_2500_nm": 32}, "structure": {"cell": {"a": 3.93, "c": 3.761}, "sites": [["Zr", "1a", 0, 0, 0], ["Ni", "1c", 0.5, 0.5, 0], ["Rh", "2e", 0, 0.5, 0.5]], "relaxed_in": "r²SCAN", "starting_structure": "a calculated one from the Alexandria database"}, "ground_state": {"method": "r²SCAN", "program": "dft", "energy_above_hull_meV_per_atom": 0, "magnetic_order": "ferromagnetic"}, "notes_on_the_results": {"notes": ["The free electrons' plasma energy is 5.03 eV (5.1 across c and 4.8 along c). The mean ε₁ first rises through zero at 0.83 eV, but with an ε₂ of 41 that is too damped to count as a plasmon. The lowest zero that is sharp, or has little loss, is the plasmon at 9.91 eV.", "Up to 8 eV, the mean ε₂ of the transitions between bands has local peaks of 37 at 1.0 eV and 37 at 2.5 eV. It is already over 1 at 0.3 eV, the lowest energy that is looked at, so no onset is given. A clear window, in which it stays under 1 just above the plasmon, is looked for only where the plasmon lies under 5 eV.", "Between 0.5 and 5 eV, a small sphere of it in water absorbs with its most prominent peak at 1.68 eV, where its cross-section for each volume is 8.0 μm² per μm³ and ε is 0.07 + 18i for the polarisation that absorbs most. By 5 eV that cross-section has risen further, to 50. The sphere's plasmon needs ε₁ near −3.5 and a small ε₂.", "From 1.25 eV to 1.67 eV, ε₁ is negative for one polarisation and positive for another, and that is the widest of several such stretches. But to count as hyperbolic it has to be larger in size than ε₂ in both, and no such range is 0.05 eV wide. Within that stretch it comes nearest at 1.48 eV, where ε is −7.8 + 28i across c and 7.5 + 16i along c."]}, "run_times": {"this_property": ["r²SCAN single point with independent-particle optics (4 atoms, 3,456 k-points, 72 bands, k·p interpolation between the k-points, spin-polarised): 2.9 min on 4 vCPUs (AMD EPYC)."]}}